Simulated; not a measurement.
{"formula": "Mg3Au4Ga2", "space_group": "C2/m", "property": "relaxed structure and formation energy", "method": {"name": "r²SCAN", "program": "our DFT code", "known_error": "On alloys and other crystals with few anions or none in our tests, it missed measured formation enthalpies by 0.05 eV per atom and volumes by 1.5% on average. Its competing phases and elements may have used any of our builds. Put on one zero, their energies agreed within 0.13 meV per atom in nine of ten, but about one magnetic run in fifty ended in another state."}, "notes": ["The values with spin–orbit coupling rest on a further run, with no atom moved. All the others leave it out. In our tests on six compounds, our DFT code and VASP differed by 0.01 eV per atom on average in the coupling's effect on the formation energy.", "The hull is built from a list of measured and predicted phases of these elements, in the same method. Most of those were relaxed by a learned potential and then loosely by DFT, which in a few left the potential's cell as it was.", "In our tests the cohesive energies of 22 transition metals missed by 0.4 eV per atom on average, and a compound carries its elements' errors in proportion.", "The states at the Fermi level are averaged over about 0.1 eV.", "A label such as Mg1 counts that element's sites, in the structure's order.", "The formation energy is relative to hcp Mg, fcc Au and α-Ga.", "Our list of phases has no other structure of this formula, so none was compared."], "values": {"formation_energy_eV_per_atom": -0.449, "energy_above_hull_meV_per_atom": 33, "cohesive_energy_eV_per_atom": 3.17, "band_gap_eV": 0.0, "states_at_fermi_level_per_eV_per_atom": 0.27, "unenhanced_sommerfeld_coefficient_mJ_per_K2_per_mol_of_atoms": 0.63, "density_g_per_cm3": 10.22, "volume_Å3_per_atom": 18.05, "magnetic_order": "none", "formation_energy_with_spin_orbit_eV_per_atom": -0.461, "band_gap_with_spin_orbit_eV": 0.0, "states_at_fermi_level_with_spin_orbit_per_eV_per_atom": 0.27, "dimensions_of_bonding": 3, "is_polar": false, "nearest_neighbours_Å": {"Au–Ga": 2.59, "Mg–Au": 2.76}, "neighbours": {"Mg1": "8 Au (2 at 2.76, 4 at 2.78 and 2 at 2.96 Å) and 6 Mg (4 at 3.30 and 2 at 3.32 Å)", "Mg2": "7 Au at 2.80 to 2.92 Å, 3 Ga (1 at 3.05 and 2 at 3.06 Å) and 3 Mg (2 at 3.30 and 1 at 3.32 Å)", "Au1": "4 Ga (1 at 2.59, 1 at 2.70 and 2 at 2.71 Å) and 4 Mg (2 at 2.81, 1 at 2.86 and 1 at 2.96 Å)", "Au2": "1 Ga at 2.69 Å, 7 Mg at 2.76 to 2.92 Å and 3 Au (2 at 3.09 and 1 at 3.16 Å)", "Ga": "5 Au at 2.59 to 2.71 Å, 2 Ga at 3.02 Å and 3 Mg (1 at 3.05 and 2 at 3.06 Å)"}, "lowest_mixture_of_other_formulas": [{"formula": "MgAu", "space_group": "Pm-3m", "share_of_atoms": 0.667, "formation_energy_eV_per_atom": -0.61, "structure_is_from": "the Materials Project"}, {"formula": "AuGa2", "space_group": "Fm-3m", "share_of_atoms": 0.333, "formation_energy_eV_per_atom": -0.225, "structure_is_from": "the Materials Project"}], "energy_above_that_mixture_meV_per_atom": 33}, "structure": {"cell": {"a": 7.97, "b": 4.571, "c": 9.114, "beta": 101.89}, "sites": [["Mg", "2a", 0, 0, 0], ["Mg", "4i", 0.3861, 0, 0.2218], ["Au", "4i", 0.075, 0, 0.3317], ["Au", "4i", 0.3086, 0, 0.9084], ["Ga", "4i", 0.2418, 0, 0.6069]], "relaxed_in": "r²SCAN", "before_relaxation": {"source": "a calculated one from the Alexandria database", "space_group": "C2/m", "cell": {"a": 8.01, "b": 4.622, "c": 9.471, "beta": 104.42}, "sites": [["Mg", "2a", 0, 0, 0], ["Mg", "4i", 0.3957, 0, 0.2173], ["Au", "4i", 0.0907, 0, 0.3257], ["Au", "4i", 0.3051, 0, 0.909], ["Ga", "4i", 0.2229, 0, 0.6095]]}}, "notes_on_the_results": {"notes": ["DFT reaches this structure both by itself and after a learned potential has taken the relaxation's first steps. No distortion of lower symmetry was looked for, except any that an order of spins or orbitals brings, so the crystal may be unstable against one.", "No lower state came from starting with parallel spins."]}, "run_times": {"relaxation_and_ground_state": ["The learned potential PET-MAD, first guess at the structure, which DFT may not use (9 atoms): 12 s on 4 vCPUs (AMD EPYC).", "Our DFT code, r²SCAN single point, 3 runs (9 atoms): from 12 s (200 k-points, light settings) to 13 s (64 k-points, spin-polarised) on 4 vCPUs (AMD EPYC), summing to 38 s.", "Our DFT code, r²SCAN single point, 3 runs (9 atoms): from 7 s (200 k-points, spin-polarised, light settings) to 10 s (576 k-points) on 16 vCPUs (AMD EPYC), summing to 24 s.", "Our DFT code, r²SCAN relaxation, 3 runs (9 atoms): from 10 s (100 k-points, 4 steps) to 20 s (576 k-points, 5 steps) on 16 vCPUs (AMD EPYC), summing to 46 s.", "Our DFT code, r²SCAN single point with band energies (9 atoms, 288 k-points, bands at 346 k-points): 14 s on 16 vCPUs (AMD EPYC).", "Our DFT code, r²SCAN single point with density of states (9 atoms, 144 k-points, 1,152-point k-mesh for the density of states): 16 s on 16 vCPUs (AMD EPYC).", "Our DFT code, r²SCAN+SOC single point with density of states (9 atoms, 144 k-points, 1,152-point k-mesh for the density of states): 40 s on 16 vCPUs (AMD EPYC).", "Together these used 41 vCPU-minutes."]}}